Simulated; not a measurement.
{"formula": "Pd3SnTe", "space_group": "Pmc2_1", "property": "optical response and colour of a metal", "method": {"name": "r²SCAN", "program": "dft", "known_error": "In our tests on 21 metals, its reflectance near 633 nm missed the measured one by 4 percentage points in the median, but by 19 to 28 in copper, TiN and AuAl₂, and in an earlier test by 38 in VN."}, "notes": ["The spectrum is that of independent particles, without local fields or spin–orbit coupling. The free electrons' damping isn't calculated, but taken as 0.1 eV. The transitions between bands are smeared by 0.1 eV, and their lifetimes, which would smooth peaks and dips, are left out.", "A reflectance is a flat surface's at normal incidence, and the colour is that of its mirror reflection in daylight. They and ε are means over polarisations. The film is free-standing and has that mean ε, and the sunlight is AM1.5G. The sphere is far smaller than the wavelength, and a value for a range is a mean over photon energy.", "The lowest plasmon is taken as the first energy at which ε₁ rises through zero with an ε₂ under 2, or under 5 if that zero is sharp. The strongest peak of energy loss can lie far higher. Over 8 eV ε₁ often grazes zero, so the plasmon can be many eV wide, and another zero could have counted. Its energy hasn't been tested against measurement."], "values": {"unscreened_plasma_energy_of_free_electrons_eV": 3.49, "least_unscreened_plasma_energy_over_polarisations_eV": 2.96, "polarisation_of_plasmon_and_onset": "along a", "lowest_plasmon_eV": 13.86, "interband_onset_eV": null, "reflectance_percent": {"450 nm": 47, "550 nm": 57, "633 nm": 62, "650 nm": 63}, "permittivity_at_633_nm": {"ε1": -8.2, "ε2": 19}, "interband_ε2": {"0.5 eV": 50, "0.75 eV": 55, "1 eV": 43, "1.25 eV": 30, "1.5 eV": 25, "2 eV": 18, "3 eV": 9.5, "5 eV": 7.0}, "plasmonic_quality_−ε1/ε2_at_633_nm": 0.44, "colour_CIELAB": {"L*": 80, "a*": 2, "b*": 10, "C*": 10}, "sunlight_absorbed_by_an_opaque_piece_percent": 40, "daylight_through_a_10_nm_film_percent": 30, "width_of_hyperbolic_range_eV": 0.0, "absorption_of_a_small_sphere_in_water_um2_per_um3": {"400 to 700 nm": 22, "700 to 1350 nm": 4.9}, "mean_interband_ε2_from_800_to_2500_nm": 41}, "structure": {"cell": {"a": 4.399, "b": 8.303, "c": 5.528}, "sites": [["Pd", "2a", 0, 0.0485, 0], ["Pd", "2a", 0, 0.2935, 0.3814], ["Pd", "2b", 0.5, 0.2052, 0.7396], ["Sn", "2b", 0.5, 0.125, 0.2667], ["Te", "2a", 0, 0.3693, 0.8621]], "relaxed_in": "r²SCAN", "starting_structure": "a calculated one from the Alexandria database"}, "ground_state": {"method": "r²SCAN", "program": "dft", "energy_above_hull_meV_per_atom": 91, "magnetic_order": "none"}, "notes_on_the_results": {"notes": ["The free electrons' plasma energy is 3.49 eV (4.0 along a, 3.0 along b and 3.4 along c). The plasmon is given for light polarised along a, where the crystal conducts best. That polarisation's ε₁ first rises through zero at 0.67 eV, but with an ε₂ of 56 that is too damped to count as a plasmon. The lowest zero that is sharp, or has little loss, is the plasmon at 13.86 eV.", "For light polarised along a, the ε₂ of the transitions between bands is already over 1 at 0.3 eV, the lowest energy that is looked at, so no onset is given. A clear window, in which it stays under 1 just above the plasmon, is looked for only where the plasmon lies under 5 eV.", "At 633 nm, depending on the polarisation, it reflects 59% along a, 64% along b and 64% along c, a contrast of 5 points.", "The absorption of a small sphere of it in water has no strong, clear peak between 0.5 and 5 eV, but rises to 64 μm² per μm³ by 5 eV. The sphere's plasmon needs ε₁ near −3.5 and a small ε₂.", "From 3.51 eV to 5.33 eV, ε₁ is negative for one polarisation and positive for another, and that is the widest of several such stretches. But to count as hyperbolic it has to be larger in size than ε₂ in both, and no such range is 0.05 eV wide. Within that stretch it comes nearest at 4.91 eV, where ε is −0.65 + 7.4i along a, 0.88 + 6.7i along b and −1.0 + 7.6i along c."]}, "run_times": {"this_property": ["r²SCAN single point with independent-particle optics (10 atoms, 288 k-points, 144-point k-mesh for the optics, 175 bands, k·p interpolation between the k-points): 4.7 min on 4 vCPUs (Intel Xeon)."]}}